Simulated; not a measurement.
{"formula": "Y2SeS", "space_group": "R3m", "property": "relaxed structure and formation energy", "method": {"name": "r²SCAN", "program": "dft", "known_error": "On compounds other than oxides and halides in our tests, it missed measured formation enthalpies by 0.06 eV per atom and volumes by 1.6% on average. Its competing phases and elements may have used one too. Put on one zero, their energies agreed within 0.13 meV per atom in nine of ten, but about one magnetic run in fifty ended in another state."}, "notes": ["A learned potential took the relaxation's first steps, and DFT finished it. No distortion of lower symmetry was looked for, except any that an order of spins or orbitals brings, so the crystal may be unstable against one.", "The hull is built from a list of measured and predicted phases of these elements, in the same method. Most of those were relaxed by a learned potential and then loosely by DFT, which in a few left the potential's cell as it was.", "In our tests the cohesive energies of 22 transition metals missed by 0.4 eV per atom on average, and a compound carries its elements' errors in proportion.", "The states at the Fermi level are averaged over about 0.1 eV.", "A label such as Y1 counts that element's sites, in the structure's order.", "The formation energy is relative to hcp Y (ferromagnetic in r²SCAN, unlike the real metal; the moments lower that metal by about 40 meV per Y atom), trigonal Se and orthorhombic S₈."], "structure": {"cell": {"a": 3.909, "c": 20.608}, "sites": [["Y", "3a", 0, 0, 0], ["Y", "3a", 0, 0, 0.1851], ["Se", "3a", 0, 0, 0.4244], ["S", "3a", 0, 0, 0.5951]], "relaxed_in": "r²SCAN", "before_relaxation": {"source": "a calculated one from the Alexandria database", "space_group": "R3m", "cell": {"a": 3.915, "c": 20.695}, "sites": [["Y", "3a", 0, 0, 0], ["Y", "3a", 0, 0, 0.1848], ["Se", "3a", 0, 0, 0.4247], ["S", "3a", 0, 0, 0.5945]]}}, "values": {"formation_energy_eV_per_atom": -2.153, "energy_above_hull_meV_per_atom": 0, "cohesive_energy_eV_per_atom": 5.58, "band_gap_eV": 0.0, "states_at_fermi_level_per_eV_per_atom": 0.12, "unenhanced_sommerfeld_coefficient_mJ_per_K2_per_mol_of_atoms": 0.28, "density_g_per_cm3": 5.28, "volume_Å3_per_atom": 22.73, "magnetic_order": "none", "dimensions_of_bonding": 3, "is_polar": true, "nearest_neighbours_Å": {"Y–S": 2.7, "Y–Se": 2.94}, "neighbours": {"Y1": "3 S at 2.70 Å and 3 Se at 2.94 Å [YS₃Se₃ octahedron, angles 83 to 93°]", "Y2": "3 S at 2.76 Å and 3 Se at 2.97 Å [YS₃Se₃ trigonal prism]", "Se": "6 Y (3 at 2.94 and 3 at 2.97 Å)", "S": "6 Y (3 at 2.70 and 3 at 2.76 Å)"}, "shortest_distances_of_other_pairs_Å": {"Y–Y": 3.8}, "lowest_mixture_of_other_formulas": [{"formula": "Y4SeS3", "space_group": "P6_3/mmc", "share_of_atoms": 0.571, "formation_energy_eV_per_atom": -2.21, "structure_is_from": "Alexandria"}, {"formula": "Y6Se5S", "space_group": "C2/m", "share_of_atoms": 0.429, "formation_energy_eV_per_atom": -2.061, "structure_is_from": "Alexandria"}], "energy_above_that_mixture_meV_per_atom": -7}, "notes_on_the_results": {"notes": ["Through its 3 Se and 3 S, each Y shares a face with 1 Y, edges with 9 Y, and corners with 9 Y (Y–S/Se–Y 135 to 178°).", "Another structure of this formula, one from Alexandria in space group R-3m, lies 1 meV per atom above the crystal, which counts as a tie, and has nearly the same volume.", "The relaxed crystal is itself among the listed phases, one from Alexandria.", "No lower state came from starting with parallel spins.", "It has no gap, as the valence and conduction bands overlap, by at least 0.41 eV."]}, "run_times": {"relaxation_and_ground_state": ["The learned potential PET-MAD, first guess at the structure, which DFT may not use (4 atoms): 13 s on 4 vCPUs (AMD EPYC).", "r²SCAN single point, 4 runs (4 atoms): from 6 s (432 k-points, light settings) to 12 s (432 k-points, spin-polarised, light settings) on 4 vCPUs (AMD EPYC), summing to 36 s.", "r²SCAN relaxation (4 atoms, 500 k-points, 5 steps): 13 s on 4 vCPUs (AMD EPYC).", "r²SCAN relaxation (4 atoms, 2,704 k-points, 4 steps): 14 s on 16 vCPUs (AMD EPYC).", "r²SCAN single point with band energies, 3 runs (4 atoms, 500 k-points): from 7 s (bands at 15 k-points) to 13 s (bands at 266 k-points) on 4 vCPUs (AMD EPYC), summing to 28 s.", "r²SCAN single point with band energies (4 atoms, 500 k-points, bands at 837 k-points): 10 s on 16 vCPUs (AMD EPYC).", "Together these used 12 vCPU-minutes."]}}